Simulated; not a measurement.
{"formula": "InCrF4", "space_group": "C2/m", "property": "refractive index and optical absorption", "method": {"name": "r²SCAN+U+rVV10 by independent particles, moved to HSE06's gap, without excitons, local fields, phonons or spin–orbit coupling", "program": "dft", "known_error": "We have no test on magnets, and in our tests on 54 other crystals with direct gaps over 1.2 eV, it missed the refractive index measured below the gap by 3% on average."}, "notes": ["In a magnet one shift for all transitions is crude, and those within an ion's own shell, which colour many such crystals, are missing. Local fields would lower the index and the absorption most for light polarised perpendicular to its layers. In our tests on four layered semiconductors, that index less the one within the layers was 0.2 to 0.6 too high, so a large birefringence may be half the real one, and a small one many times too small or of the wrong sign.", "Spin–orbit coupling, which is left out, may change the gap and this spectrum.", "The onsets share the error of HSE06's gap. In our tests on 44 magnetic insulators of 3d metals, HSE06 missed the measured gap, mostly an edge of absorption, by 0.7 eV on average, and was usually too wide.", "The remaining notes are on the crystal's structure and ground state.", "In our tests on five chlorides and bromides, the gap in r²SCAN with a U was up to 1.5 eV too narrow. We have tested no fluoride, whose gap may be several eV too narrow.", "r²SCAN+U+rVV10 can choose the wrong magnetic order, or give one to a crystal that really has none."], "caution": "The crystal's structure or ground state is in some doubt; see the notes after the results.", "values": {"refractive_index_at_long_wavelengths": 1.86, "electronic_permittivity": 3.45, "refractive_index_at_589_nm": 1.97, "refractive_index_at_589_nm_by_polarisation": {"at 47° from a": 1.82, "at 37° from c": 1.88, "along b": 2.2}, "birefringence_at_long_wavelengths": 0.263, "birefringence_at_589_nm": 0.381, "abbe_number": null, "onset_of_direct_absorption_at_1_per_μm_eV": 2.47, "onset_above_band_gap_eV": 0.41, "onset_of_direct_absorption_at_10_per_μm_eV": 3.52, "direct_absorption_at_589_nm_per_μm": 0, "efficiency_of_an_ideal_solar_cell_0.5_μm_thick_by_direct_absorption_percent": 11.6}, "structure": {"cell": {"a": 12.94, "b": 5.898, "c": 5.102, "beta": 99.91}, "sites": [["In", "4i", 0.2332, 0, 0.7016], ["Cr", "4g", 0, 0.2503, 0], ["F", "4i", 0.021, 0, 0.2473], ["F", "4i", 0.4753, 0, 0.7527], ["F", "8j", 0.1446, 0.2507, 0.9801]], "relaxed_in": "r²SCAN+U+rVV10 (U = 1 eV on Cr)", "starting_structure": "a calculated one from the Alexandria database"}, "ground_state": {"method": "r²SCAN+U+rVV10", "program": "dft", "energy_above_hull_meV_per_atom": 49, "magnetic_order": "ferromagnetic", "kind_of_order_is_decided_in_this_method": false}, "notes_on_the_results": {"notes": ["Every transition is moved up by 0.88 eV, which makes the least direct gap 2.24 eV, as in HSE06. The band gap in HSE06 is 2.06 eV, and without phonons nothing is absorbed between the two.", "The transition across r²SCAN+U+rVV10's least direct gap, at Γ, is forbidden or nearly so: its Kane energy 2|p|²/m is under 0.01 eV. The first transition at that point whose mean Kane energy is 1 eV or more lies 1.22 eV higher.", "Some polarisation reaches 1 per μm at 2.33 eV, and at 2.87 eV all of them do, a spread of 0.55 eV. The first polarisation lies nearly perpendicular to the ab plane and the last at 17° from a, 82° apart.", "Up to 9 eV, the mean ε₂, smoothed by 0.1 eV, has peaks of 2.8 at 4.7 eV, 4.0 at 7.1 eV and 2.7 at 8.2 eV.", "The mean index rises by 0.1441 from 656 to 486 nm, for an Abbe number of 6.8, which doesn't count, since the crystal absorbs at or near those wavelengths.", "Sunlight (AM1.5G) offers 13.2 mA/cm² above the band gap of 2.06 eV, of which a film 500 nm thick on a mirror, with no reflection at its front, absorbs 7.2 by direct transitions. With only the radiative loss of a perfect absorber with that gap, a film's efficiency would be 11.6%.", "The remaining notes are on the crystal's structure and ground state.", "The crystal's relaxation moved far from the starting structure.", "The crystal's relaxation began in space group P-1 with 12 atoms in the primitive cell, and ended within 0.03 Å of the higher symmetry of space group C2/m.", "Another structure of this formula, one from Alexandria in space group C2/c, lies 47 meV per atom below the crystal.", "The magnetic order is undecided, since the lowest states are too close to rank with confidence.", "The gap depends on the order: in r²SCAN+U+rVV10 and on the same k-points, another state, with opposed spins and no net moment, has a gap that is 0.18 eV wider."]}, "run_times": {"this_property": ["HSE06 single point with band energies (12 atoms, 36 k-points, bands at 7 k-points, spin-polarised): 21 s on 16 vCPUs (AMD EPYC).", "r²SCAN+U+rVV10 single point with independent-particle optics (12 atoms, 240 k-points, 108 bands, k·p interpolation between the k-points, spin-polarised): 58 s on 16 vCPUs (AMD EPYC).", "r²SCAN+U+rVV10 single point with independent-particle optics (12 atoms, 240 k-points, 1 k-point for the optics, 27 empty bands, spin-polarised): 54 s on 16 vCPUs (AMD EPYC).", "Together these used 35 vCPU-minutes."]}}